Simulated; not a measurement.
{"formula": "LaRu2", "space_group": "Fd-3m", "property": "a structure, formation energy and energy above competing phases from up to four learned potentials", "method": {"name": "a look by learned potentials, starting from the crystal as relaxed in r²SCAN", "program": "UPET 0.3.1; MACE 0.3.16; ASE 3.30", "run_in": "the learned potential PET-OMATPES", "as_run": ["Learned potentials relaxed the crystal again, with its symmetry kept, so the structure and all values here come from their relaxations and not from DFT's. They give no moments and no gap. This is PET-OMATPES's structure."], "in_general": "Up to four learned potentials, and not DFT, relax the crystal, its elements and its likeliest competing phases: PET-MAD 1.6 and PET-OMATPES, which learned r²SCAN, and PET-OMat and MACE-MPA-0, which learned PBE. The first that suits it gives the values. None has dispersion or tells magnetic orders apart. For nine in ten dense, nonmagnetic crystals, volume was within 1% of r²SCAN's, and energy above competing phases within 25 meV per atom. ASE relaxes each structure, and our own scripts compare their energies. A gas is taken as a solid, with a fixed correction to r²SCAN's gas in the potentials that learned that functional."}, "notes": ["potential | learned from | space group | volume (Å³ per atom) | formation energy (eV per atom) | height above the lowest mixture (meV per atom) | height above the formula's lowest other listed structure (meV per atom)", "Fixed settings of the potentials' relaxations of a crystal and its competing phases, unless a run says otherwise: BFGS moves the atoms and the cell together, in steps of up to 0.15 Å, until the forces are under 0.003 eV/Å or ten energies in a row lie within 0.04 meV per atom. It stops after 300 steps, or fewer in a cell of over 20 atoms, and has then settled only if its energy moved by under 2 meV per atom in the last fifth of those steps."], "values": {"volume_in_a_learned_potential_at_its_own_relaxed_structure_in_Å³_per_atom": 18.88, "formation_energy_in_a_learned_potential_at_its_own_relaxed_structures_in_eV_per_atom": -0.138, "energy_above_competing_phases_in_a_learned_potential_at_its_own_relaxed_structures_in_meV_per_atom": 39}, "structure": {"origin_choice": 2, "cell": {"a": 7.69}, "sites": [["La", "8a", 0.125, 0.125, 0.125], ["Ru", "16d", 0.5, 0.5, 0.5]], "relaxed_in": "r²SCAN", "starting_structure": "a measured one from the Crystallography Open Database"}, "notes_on_the_results": {"notes": ["Learned potentials relaxed the crystal again, with its symmetry kept, so the structure and all values here come from their relaxations and not from DFT's. They give no moments and no gap. This is PET-OMATPES's structure.", "Relaxed LaRu₂: space group Fd-3m, 6 atoms in the primitive cell, 18.88 Å³ per atom, 10.00 g/cm³", "{\"group\": \"Fd-3m\", \"origin\": 2, \"cell\": {\"a\": 7.681}, \"sites\": [[\"La\", \"8a\", 0.125, 0.125, 0.125], [\"Ru\", \"16d\", 0.5, 0.5, 0.5]]}", "Neighbours: La has 12 Ru at 3.18 Å and 4 La at 3.33 Å. Ru has 6 Ru at 2.72 Å and 6 La at 3.18 Å [icosahedron].", "PET-OMATPES | r²SCAN | Fd-3m | 18.88 | −0.138 | 39 | 24", "PET-OMat | PBE | Fd-3m | 19.06 | −0.090 | 38 | 5", "MACE-MPA-0 | PBE | Fd-3m | 19.06 | −0.133 | 15 | 12", "Each potential's energies are on its own scale. It relaxed the elements too, and the listed phases that were likeliest to compete: 4 compounds of other formulas and one other structure of this formula. In PET-OMATPES the energy above these competing phases is 39 meV per atom, which is the height above the mixture.", "PET-MAD is left out, since it learned from calculations without spin. Given the above, the following numbers count as no result, and can be far off. PET-MAD gave a volume of 18.80 Å³ per atom, a formation energy of −0.137 eV per atom, a height of 8 meV per atom above the lowest mixture and a height of 22 meV per atom above the formula's lowest other listed structure.", "In PET-OMATPES, the lowest mixture is 67% LaRu (from OQMD, space group P6_3/mmc) and 33% elemental Ru (space group P6_3/mmc), by atoms. In PET-OMat and MACE-MPA-0, it is 53% La₅Ru₃ (from Alexandria, space group P-1) and 47% elemental Ru (space group P6_3/mmc), by atoms. In PET-MAD, it is 50% La₂Ru (from OQMD, space group Pnma) and 50% elemental Ru (space group P6_3/mmc), by atoms. In each potential, the formula's lowest other listed structure is LaRu₂ (structure by analogy, space group P6_3/mmc).", "Relaxing the crystal took 2 steps in PET-OMATPES (from PET-MAD's result), 2 steps in PET-OMat and 2 steps in MACE-MPA-0."]}, "run_times": {"this_calculation": ["The learned potentials MACE-MPA-0, PET-MAD, PET-OMat and PET-OMATPES, relaxation in each, 10 runs: from 11 s (6 atoms) to 41 s (4 atoms) on 4 vCPUs, summing to 3.8 min."]}}